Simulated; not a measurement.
{"formula": "Sr3BiO6", "space_group": "P2_1/c", "property": "magnetic moments under pressure", "method": {"name": "r²SCAN, from cells of slightly less and more volume with the shape and atoms relaxed, at 0 K", "program": "dft", "known_error": "In our tests of r²SCAN on three strongly magnetic metals, the net moment's fall with pressure was within 12% of the measured one in two of them, but three times too small in YFe₂, and in 29 crystals whose d ln m/d ln V was 1 or more, another meta-GGA found no magnetic order in half, and typically differed by a factor of two in the rest."}, "notes": ["The values leave out spin–orbit coupling.", "The remaining notes are on the crystal's structure and ground state.", "r²SCAN can give a metal moments that are too large, or that the real one lacks, and can choose the wrong order."], "caution": "The crystal's structure or ground state is in some doubt; see the notes after the results.", "values": {"log_moment_slope_with_log_volume": 0.25, "hydrostatic_bulk_modulus_GPa": 92.9}, "structure": {"cell": {"a": 6.005, "b": 6.266, "c": 10.407, "beta": 124.75}, "sites": [["Sr", "2a", 0, 0, 0], ["Sr", "4e", 0.2226, 0.0543, 0.7432], ["Bi", "2d", 0.5, 0, 0.5], ["O", "4e", 0.1687, 0.1842, 0.4471], ["O", "4e", 0.2456, 0.7274, 0.4246], ["O", "4e", 0.3955, 0.0614, 0.2728]], "relaxed_in": "r²SCAN", "starting_structure": "a calculated one from the Alexandria database"}, "ground_state": {"method": "r²SCAN", "program": "dft", "energy_above_hull_meV_per_atom": 81, "magnetic_order": "ferromagnetic", "kind_of_order_is_decided_in_this_method": false}, "notes_on_the_results": {"notes": ["With 2% less and more volume (steps of 0.02 in ln V), and the shape and atoms relaxed, in the same magnetic order, the pressure changes by +1.94 and −1.77 GPa, which is a bulk modulus of 92.9 GPa. Each 1% of volume changes a by 0.28%, b by 0.25% and c by 0.45%, and the angles too.", "The integral of the spin density's size, which is 0.12 μB per atom, changes by −0.47% when squeezed and by +0.52% when stretched, so d ln m/d ln V is 0.25. The net moment doesn't change.", "The remaining notes are on the crystal's structure and ground state.", "The magnetic order is undecided, since the lowest states are too close to rank with confidence.", "The crystal's carriers and moments are those of holes in its anions' p bands. A functional without exact exchange spreads such holes too far, and so can a hybrid on the same symmetric structure. A real crystal would probably trap them, on single anions or in bonds between two, and not be a magnetic metal."]}, "run_times": {"this_property": ["r²SCAN relaxation in a fixed cell, 7 runs (20 atoms, 280 k-points, spin-polarised): from 57 s (3 steps) to 2.2 min (4 steps) on 16 vCPUs (Intel Xeon), summing to 11 min."]}}